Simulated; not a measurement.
{"material": "amorphous SiO₂/largely crystalline HfO₂ with an oxide layer of 75% Al and 25% Lu", "family": "dipole layers between amorphous silica and largely crystalline hafnia", "design": {"dopant": "Al", "codopant": "Lu", "share": 25}, "added_cations_1e14_per_cm2": {"Al": 5.44, "Lu": 1.81}, "method": "Learned potentials made this structure. NEP89 quenched the two films, and PET-MAD relaxed them, and then, with every mass set to 25 u, melted the middle of the stack at 5000 K, held it at 3200 K for 4.5 ps, cooled it to 1400 K in 9 ps and then to 100 K, and relaxed it. r²SCAN at 500 eV (PAW, Γ point, dipole correction) then relaxed it for up to 12 steps, towards 0.12 eV/Å. Atoms tagged 0 stayed where the potentials put them, and those tagged 2 moved as one body. The undoped stacks' and crystalline oxides' values were calculated beforehand in the DFT code, with the same PAW files. A threshold shift is the vacuum step of a blank, which is the same stack with a layer of HfO₂, less this stack's.", "check_against_measurements": "This method missed its check: for six elements, differences between mean shifts were 0.32 V off, where 0.25 was allowed and predicting no change gives 0.44. That supports a large change's direction, and not its size. The other quantities are unchecked. Measured with Al alone, in other stacks: +40 mV for each 10¹⁴/cm² (Suarez-Segovia et al., IEEE Electron Device Letters), and +0.12 V for 0.56 nm of its oxide (Zheng et al., IEEE Transactions on Electron Devices, 2022). No measured shift was compared for Lu.", "limits": "There is no silicon channel, gate metal or fixed charge, and the layer was put at the interface by hand. The potentials have no explicit long-range electrostatics. PET-MAD's energies favour large dipoles more than r²SCAN's do, so it probably exaggerates differences between layers. The slab's free faces can set its gap. The melt's height is fixed by an assumed volume for each oxide, which the added thickness mostly repeats.", "note": "This is one small glass. Its step scatters from glass to glass by 0.6 to 1.2 V, depending on the layer, so only the mean of many is a prediction. A state's shares are as the DFT code divides it among the atoms, and another division would give other shares.", "zero_of_the_shifts": "The blank only adds HfO₂ to HfO₂, which should shift nothing, yet its vacuum step lies 0.26 ± 0.05 V from that of the stack with no layer, for an unknown cause. So the zero of these shifts is unsure by about that much, and those from the blank were mostly more negative than the measured ones. This layer's mean shift is negative from the blank and positive from the stack with no layer, so the calculation doesn't show which way it moves a threshold.", "threshold_shift_of_all_cells_V": {"mean": -0.041, "standard_error": 0.077, "cells": 127, "mean_from_the_stack_with_no_layer": 0.223}, "r2SCAN": {"vacuum_step_hafnia_less_silica_eV": -1.602, "slab_gap_eV": 4.411, "highest_filled_state_shares": {"O": 0.94, "Si": 0.0, "Hf": 0.04, "Al": 0.0, "Lu": 0.02}, "lowest_empty_state_shares": {"O": 0.4, "Si": 0.0, "Hf": 0.59, "Al": 0.0, "Lu": 0.01}, "threshold_shift_V": -0.016, "largest_force_left_eV_per_angstrom": 0.096, "dopants": {"Al": {"effective_coordination_number": 3.93, "oxygen_bond_angstrom": 1.779, "share_of_its_oxygens_on_Si": 0.37, "share_of_its_oxygens_on_Hf": 0.53}, "Lu": {"effective_coordination_number": 5.88, "oxygen_bond_angstrom": 2.254, "share_of_its_oxygens_on_Si": 0.15, "share_of_its_oxygens_on_Hf": 0.92}}, "Si_O_Si_bridges": 43, "oxygens_on_one_Si": 10, "O_O_bonds": 0}, "structure_from_the_learned_potentials": {"cell_angstrom": [10.5, 10.5, 28.0], "elements": "O O O O Si O Si O O O O O Si O O Si Si Si O Si Si O O O Si O Si O O Si O O O Si O O O O O Si Si O O Si O O O O O Si Si O O O O O O Si Si O Si O O O Si Si O O Si O O Si O O Hf Hf O O O O O O O O O Hf Hf O Hf O Hf Hf Hf Hf O O Hf O Hf O O O O O O O O Hf Hf O Hf Hf Hf O O O Hf O O O O O O Hf O Hf O O O O O O Hf Hf O O O Hf O O O O Hf Hf O Al Lu O Al Al O Al O O O Al Al O O Lu O O O O", "tags": "10110000110111101011100100001110110111110001000101110100000011100101001011211212112221121211122221221211121222221122222121121111121221211112221211111111111111111111", "positions_angstrom": [[5.107, 10.447, 11.25], [8.443, 6.073, 7.578], [3.171, 7.629, 15.028], [5.503, 8.32, 12.562], [9.724, 2.888, 8.06], [2.887, 0.908, 7.764], [4.263, 3.494, 6.732], [10.034, 6.24, 5.568], [0.793, 9.378, 9.851], [3.028, 1.606, 10.352], [4.219, 4.968, 6.065], [9.368, 6.444, 10.121], [3.695, 1.728, 8.896], [4.635, 7.934, 10.067], [0.428, 7.843, 11.868], [7.697, 0.242, 5.589], [2.284, 2.092, 11.712], [8.454, 5.959, 5.945], [9.214, 0.943, 12.012], [2.78, 5.018, 11.646], [3.385, 6.156, 14.411], [3.634, 6.554, 7.927], [2.22, 6.694, 5.762], [0.764, 2.446, 11.155], [1.938, 1.7, 6.678], [7.77, 4.581, 5.355], [6.352, 8.117, 5.849], [4.83, 7.526, 5.705], [7.495, 4.603, 9.783], [6.06, 0.697, 10.174], [9.01, 3.425, 11.367], [3.028, 2.708, 5.976], [8.917, 8.748, 8.671], [8.778, 5.4, 9.036], [8.655, 2.882, 6.872], [9.386, 1.86, 9.328], [3.188, 6.078, 12.805], [4.919, 5.597, 14.707], [3.046, 3.477, 12.142], [9.742, 1.956, 10.914], [7.491, 9.409, 8.232], [9.236, 10.458, 5.146], [0.541, 7.594, 7.663], [1.604, 8.41, 10.902], [6.641, 9.567, 5.117], [3.904, 3.24, 8.324], [10.012, 4.357, 8.694], [7.014, 10.018, 9.642], [6.643, 8.289, 7.432], [3.608, 6.774, 9.524], [7.323, 3.577, 11.096], [2.122, 7.261, 9.908], [7.672, 0.173, 7.224], [8.314, 8.243, 11.774], [0.144, 10.117, 7.431], [0.609, 8.67, 5.262], [5.844, 3.1, 6.561], [0.024, 8.908, 8.511], [0.727, 7.261, 6.063], [7.322, 1.73, 5.037], [9.466, 7.19, 11.567], [1.2, 5.119, 11.384], [3.736, 5.377, 10.362], [1.306, 0.767, 5.506], [0.179, 10.134, 5.8], [4.544, 8.903, 11.415], [0.671, 2.4, 7.478], [6.688, 3.956, 12.51], [3.73, 6.478, 6.329], [7.495, 7.1, 5.303], [5.167, 1.097, 8.907], [7.357, 3.101, 5.944], [10.071, 5.234, 19.218], [5.058, 1.824, 19.352], [7.422, 7.114, 22.535], [5.92, 3.618, 18.705], [10.352, 8.943, 19.324], [8.57, 1.864, 22.962], [4.977, 5.285, 19.354], [8.896, 3.615, 21.15], [10.36, 1.844, 19.348], [10.114, 0.122, 17.39], [3.32, 5.36, 22.96], [0.923, 3.611, 20.957], [0.884, 8.863, 22.915], [1.02, 0.236, 18.83], [0.986, 3.596, 18.832], [8.572, 8.862, 22.963], [6.079, 0.073, 18.838], [6.171, 3.616, 20.95], [3.676, 8.863, 16.51], [3.773, 1.738, 16.545], [1.199, 7.118, 18.814], [7.423, 3.614, 22.536], [3.326, 8.867, 22.959], [6.13, 8.865, 22.904], [4.762, 8.866, 21.429], [2.102, 2.424, 15.473], [10.014, 8.864, 21.44], [3.325, 1.864, 22.959], [5.571, 8.955, 15.344], [3.642, 3.614, 21.142], [5.316, 1.47, 15.089], [2.324, 5.184, 15.116], [5.006, 8.937, 19.359], [3.646, 7.114, 21.15], [2.673, 10.469, 15.666], [4.762, 1.866, 21.429], [7.426, 0.112, 22.536], [0.881, 1.865, 22.917], [10.013, 1.865, 21.442], [2.175, 3.612, 22.54], [8.795, 1.622, 16.783], [7.71, 7.245, 17.053], [8.895, 7.117, 21.144], [6.125, 5.365, 22.907], [2.175, 7.114, 22.54], [6.172, 7.112, 20.948], [0.924, 7.117, 20.956], [0.068, 3.586, 13.63], [3.645, 0.117, 21.143], [10.166, 3.505, 17.098], [8.045, 2.127, 14.948], [2.18, 0.113, 22.541], [2.23, 8.731, 18.087], [9.028, 5.506, 17.375], [9.337, 5.884, 12.653], [2.198, 1.873, 18.212], [7.415, 2.018, 18.11], [0.878, 5.368, 22.908], [7.662, 10.355, 16.572], [8.568, 5.367, 22.959], [4.759, 5.363, 21.431], [0.819, 4.032, 15.314], [6.129, 1.867, 22.903], [4.887, 7.247, 17.14], [1.964, 5.302, 18.387], [6.152, 6.98, 15.598], [7.375, 4.974, 18.305], [8.898, 0.114, 21.15], [0.924, 0.113, 20.96], [6.173, 0.113, 20.95], [8.928, 8.908, 17.677], [10.009, 5.367, 21.435], [7.565, 9.106, 19.001], [1.579, 0.903, 14.584], [6.17, 3.519, 14.589], [7.67, 7.449, 14.234], [8.632, 5.961, 14.322], [10.346, 4.414, 12.144], [9.925, 5.609, 15.461], [6.39, 0.023, 15.225], [6.799, 2.075, 10.68], [4.939, 3.34, 16.94], [7.424, 5.119, 15.358], [7.171, 8.653, 13.004], [8.869, 0.93, 13.747], [10.191, 7.229, 17.515], [4.702, 0.076, 17.314], [6.156, 7.071, 18.827], [2.903, 9.02, 11.67], [10.317, 0.778, 14.734], [7.474, 10.255, 13.784], [2.153, 1.092, 12.938]]}, "structure_after_r2SCAN": {"cell_angstrom": [10.5, 10.5, 28.0], "elements": "O O O O Si O Si O O O O O Si O O Si Si Si O Si Si O O O Si O Si O O Si O O O Si O O O O O Si Si O O Si O O O O O Si Si O O O O O O Si Si O Si O O O Si Si O O Si O O Si O O Hf Hf O O O O O O O O O Hf Hf O Hf O Hf Hf Hf Hf O O Hf O Hf O O O O O O O O Hf Hf O Hf Hf Hf O O O Hf O O O O O O Hf O Hf O O O O O O Hf Hf O O O Hf O O O O Hf Hf O Al Lu O Al Al O Al O O O Al Al O O Lu O O O O", "tags": "10110000110111101011100100001110110111110001000101110100000011100101001011211212112221121211122221221211121222221122222121121111121221211112221211111111111111111111", "positions_angstrom": [[5.116, 10.461, 11.236], [8.443, 6.073, 7.578], [3.192, 7.622, 14.841], [5.555, 8.293, 12.482], [9.724, 2.888, 8.06], [2.887, 0.908, 7.764], [4.263, 3.494, 6.732], [10.034, 6.24, 5.568], [0.8, 9.357, 9.856], [3.058, 1.567, 10.325], [4.219, 4.968, 6.065], [9.433, 6.475, 10.048], [3.716, 1.721, 8.875], [4.656, 7.954, 10.023], [0.478, 7.807, 11.874], [7.697, 0.242, 5.589], [2.275, 2.068, 11.646], [8.454, 5.959, 5.945], [9.216, 0.892, 11.937], [2.777, 4.986, 11.517], [3.39, 6.141, 14.248], [3.634, 6.554, 7.927], [2.22, 6.694, 5.762], [0.765, 2.4, 11.052], [1.938, 1.7, 6.678], [7.77, 4.581, 5.355], [6.352, 8.117, 5.849], [4.83, 7.526, 5.705], [7.512, 4.634, 9.769], [6.062, 0.704, 10.15], [9.014, 3.381, 11.307], [3.028, 2.708, 5.976], [8.918, 8.755, 8.668], [8.796, 5.413, 9.018], [8.655, 2.882, 6.872], [9.356, 1.83, 9.279], [3.127, 6.083, 12.657], [4.926, 5.571, 14.491], [3.032, 3.461, 12.068], [9.738, 1.915, 10.851], [7.491, 9.409, 8.232], [9.236, 10.458, 5.146], [0.541, 7.594, 7.663], [1.635, 8.395, 10.899], [6.641, 9.567, 5.117], [3.904, 3.24, 8.324], [10.012, 4.357, 8.694], [7.017, 10.017, 9.644], [6.643, 8.289, 7.432], [3.639, 6.778, 9.509], [7.336, 3.585, 11.051], [2.156, 7.25, 9.912], [7.672, 0.173, 7.224], [8.382, 8.255, 11.685], [0.144, 10.117, 7.431], [0.609, 8.67, 5.262], [5.844, 3.1, 6.561], [0.024, 8.908, 8.511], [0.727, 7.261, 6.063], [7.322, 1.73, 5.037], [9.516, 7.181, 11.506], [1.212, 5.064, 11.186], [3.796, 5.356, 10.292], [1.306, 0.767, 5.506], [0.179, 10.134, 5.8], [4.569, 8.909, 11.377], [0.671, 2.4, 7.478], [6.728, 3.987, 12.465], [3.73, 6.478, 6.329], [7.495, 7.1, 5.303], [5.183, 1.082, 8.867], [7.357, 3.101, 5.944], [10.11, 5.176, 18.986], [5.081, 1.73, 19.07], [7.45, 7.02, 22.274], [5.968, 3.54, 18.483], [10.37, 8.843, 19.086], [8.598, 1.77, 22.702], [4.974, 5.192, 19.108], [8.924, 3.521, 20.889], [10.365, 1.741, 19.08], [10.124, 0.009, 17.172], [3.348, 5.266, 22.7], [0.95, 3.517, 20.696], [0.911, 8.769, 22.655], [1.053, 0.108, 18.579], [1.003, 3.489, 18.597], [8.599, 8.768, 22.702], [6.151, -0.023, 18.573], [6.198, 3.522, 20.69], [3.699, 8.803, 16.357], [3.804, 1.684, 16.41], [1.185, 6.991, 18.563], [7.45, 3.52, 22.276], [3.354, 8.773, 22.699], [6.157, 8.771, 22.644], [4.79, 8.772, 21.169], [2.146, 2.395, 15.345], [10.041, 8.77, 21.18], [3.353, 1.77, 22.698], [5.592, 8.897, 15.179], [3.669, 3.52, 20.881], [5.304, 1.407, 14.904], [2.356, 5.169, 14.987], [5.031, 8.872, 19.082], [3.674, 7.021, 20.889], [2.645, 10.429, 15.577], [4.789, 1.772, 21.169], [7.453, 0.019, 22.276], [0.909, 1.772, 22.657], [10.041, 1.771, 21.181], [2.203, 3.519, 22.279], [8.87, 1.588, 16.647], [7.697, 7.194, 16.858], [8.922, 7.023, 20.884], [6.153, 5.271, 22.646], [2.203, 7.02, 22.28], [6.2, 7.019, 20.688], [0.952, 7.023, 20.695], [0.158, 3.541, 13.46], [3.673, 0.023, 20.882], [10.171, 3.42, 16.886], [8.048, 2.093, 14.843], [2.208, 0.02, 22.281], [2.22, 8.642, 17.89], [9.018, 5.443, 17.147], [9.363, 5.83, 12.52], [2.229, 1.786, 18.033], [7.493, 2.048, 17.95], [0.905, 5.274, 22.648], [7.572, 10.338, 16.537], [8.595, 5.273, 22.699], [4.787, 5.27, 21.171], [0.865, 3.999, 15.145], [6.157, 1.773, 22.643], [4.871, 7.151, 16.926], [1.952, 5.19, 18.079], [6.148, 6.939, 15.389], [7.39, 4.944, 18.133], [8.926, 0.02, 20.89], [0.952, 0.019, 20.7], [6.201, 0.019, 20.69], [8.926, 8.824, 17.493], [10.037, 5.273, 21.175], [7.611, 8.993, 18.856], [1.576, 0.876, 14.498], [6.153, 3.464, 14.519], [7.713, 7.384, 14.082], [8.628, 5.88, 14.155], [10.382, 4.378, 11.989], [9.938, 5.531, 15.263], [6.371, -0.019, 15.124], [6.786, 2.09, 10.646], [5.009, 3.301, 16.686], [7.448, 5.069, 15.246], [7.222, 8.631, 12.899], [8.87, 0.907, 13.66], [10.187, 7.153, 17.268], [4.759, 0.006, 17.073], [6.174, 6.965, 18.581], [2.935, 9.017, 11.652], [10.312, 0.796, 14.658], [7.516, 10.204, 13.729], [2.14, 1.056, 12.857]]}, "run_times": ["melt and quench of 2 cells with the learned potential PET-MAD, 64 runs (164 atoms): 2,126 to 6,002 s each on 4 vCPUs (AMD EPYC, Intel Xeon).", "r²SCAN relaxation, 128 runs (164 atoms): 113 to 1,000 s each on 16 vCPUs (AMD EPYC, Intel Xeon).", "HSE06 single point, 4 runs (164 atoms): 379 to 558 s each on 16 vCPUs (AMD EPYC)."]}